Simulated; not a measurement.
{"property": "core-level binding energies and their shifts (XPS)", "surface": "bare Si₀.₅Ge₀.₅(100), with buckled dimers (p(2×2))", "species": "AlEt3 (triethylaluminium), after a reaction on the surface. It is split into C4H10Al (bonded to the surface's Ge) and C2H5 (bonded to the surface's Si). Within the adsorbate 1 Al–C bond opened.", "structure_from": "r²SCAN+rVV10 in our DFT code relaxed it, after a search with a learned potential. That search was for the whole adsorbate and met this product on the way, so other products may lie lower, and the barrier to it wasn't calculated. In that functional it lies at -2.76 eV from the clean slab and the free adsorbate.", "series": ["Core levels of the products of the adsorption of compounds of Al on bare Si₀.₅Ge₀.₅(100), with buckled dimers (p(2×2)), changing the ligands", "Core levels of the products of the adsorption of AlEt3 on the bare (100) faces of group IV, changing the crystal", "Core levels of the products of the adsorption of AlEt3 on Si₀.₅Ge₀.₅(100), changing how the surface is ended"], "slab": "The slab was cut from the bulk crystal, with 7 atomic layers and an H-capped back. The lowest 2 layers and their H are held. Here its cell has 28 Si, 28 Ge, 31 H, Al and 6 C in all, on 1.22 nm², which makes 0.82 of the added species per nm². The alloy is one random arrangement, with each layer half Ge and every dimer Si–Ge, whereas Ge gathers at a real face.", "definition": "A binding energy is the energy that takes one electron out of that atom's core shell, with the other electrons relaxed and the nuclei held, as in the main line of an X-ray photoelectron spectrum (XPS). It counts from the clean face's vacuum level, with the substrate's own lines held where they are on the clean face, as spectra are aligned in practice. A measured spectrum counts from the sample's Fermi level, and so lies several eV lower, so it's the distances between the lines here, the substrate's included, that compare with one. A shift is this line less the other, so that a positive one is a higher binding energy. Its initial-state part is the change in the depth of the shell's Kohn–Sham level without a hole, and its final-state part is the rest, which is negative where the hole is better screened. Satellites, multiplets and vibrations are left out.", "method": "Plane-wave PAW DFT in VASP 6.6.1, in r²SCAN, HSE06 and PBEsol, all on that one structure, with a cutoff of 450 eV, real-space projectors, Gaussian smearing of 0.05 eV, a shifted 2×2 mesh, and the Coulomb kernel cut off across the vacuum. The PAW files are Si_GW, Ge_d, H, Al_GW and C. Each energy is the difference of two self-consistent total energies, with and without the hole (ΔSCF). The hole is spherical and has no spin, and the rest of the core is frozen. The runs have no spin. The electron leaves the slab. Our own classical correction turns the thin slab, with a hole in every cell, into a thick solid with one hole. It treats the hole as a charge in a layered dielectric (after Komsa and Pasquarello, Phys. Rev. Lett. 110, 095505, 2013), whose permittivity is the slab's own answer to a field in r²SCAN. With a hole the bands' fillings are held, with few or no empty bands, so VASP's warnings of too few bands and of their order are expected. The energy is minimised until a step gains under 3 meV, or for at most 16 steps (twice, if those still gain over 30), in PBEsol from the ground state's orbitals, and then in each other functional from the last one's. That aims at the state which grows out of the ground state, though where the hole pulls an empty level down, electrons can drift into it. Ge's 3d shell is in the valence, so a hole in its 3p shell stands in for one in 3d. HSE06 took one point of that mesh, plus r²SCAN's change from there to the whole mesh. Charges are Bader's, from critic2, and count the hole's own. They're only a rough guide to a shift, since a hole makes its atom's basin swell, and the border between two atoms of one element moves easily. So a species' gain of Bader electrons overstates what the hole draws from the slab, most of all where its atom is bonded to the surface. A bond here is a distance within about 0.4 Å of the sum of two covalent radii. For H that is 0.3 Å, so a line's fragment may be named without an H that bridges to the surface.", "scale": "The calculation gives only differences, so each functional is made to match one measured line of each element, which no shift depends on: Al 2p3/2 at 72.7 eV from the Fermi level in aluminium (as given by Preobrajenski et al., 2021), with HSE06 made to match r²SCAN on AlCl3 gas instead; C 1s at 290.84 eV in CH4 gas (as given by Wang and Chong, 2025); Ge 3d5/2 at 36.85 eV in GeH4 gas (our estimate from the unresolved doublet's 36.9 eV in Perry and Jolly, 1973, on a later calibration); Si 2p3/2 at 107.1 eV in SiH4 gas (our estimate from the 107.3 eV that Ozaki et al., 2016 give for Si 2p, which we take for the doublet's centre). ", "known_errors": "Our lab check was on bare and ended faces of Si, Ge, diamond and SiC, small organic molecules on Si and Ge, and bare III–V faces. r²SCAN missed 31 measured shifts between two lines of one element in one sample by 0.12 eV on average, or 25% of their mean size (HSE06 by 0.12 eV and PBEsol by 0.14 eV), and by 0.6 at most, and had the right sign in 24 of the 25 of 0.2 eV or more. It missed 6 distances between lines of unlike elements by 0.17 eV on average, or 0.06% (HSE06 by 0.16 eV and PBEsol by 0.24 eV), and by 0.3 at most. In a change of those from one species or surface to another it missed by 0.23 eV, or 25% of the changes' mean size. That met our own marks. It had no case like this one, with such a species on this sort of substrate, so these values' errors may be larger. The scale of Al is set in a metallic crystal, and carries over to other materials less well. On such scales r²SCAN's binding energies of gases were off from measurements by -0.1 to +0.1 eV for Sn, -1.2 to -0.3 eV for Ti, -1.1 to -0.3 eV for Cr, +0.3 to +0.4 eV for Fe and +0.2 to +0.9 eV for Co (at most 0.3%), and no other element was tested. A distance between such a line and another element's has that error too, and shifts between like compounds should be surer. On the molecules by which we chose the PAW files, r²SCAN's shifts differed on average from those of all-electron PySCF, whose whole core relaxes, by 0.15 eV for Al (6%; 6 molecules; 0.09 eV in the final-state part alone), 0.05 eV for C (1%; 10 molecules; 0.03 eV in the final-state part alone), 0.04 eV for Ge (1%; 5 molecules; 0.10 eV in the final-state part alone) and 0.18 eV for Si (7%; 6 molecules; 0.11 eV in the final-state part alone). In tests on a few insulators and semiconductors, a line moved by 0.03 eV on average and 0.16 at most with the holes twice as far apart, at the same coverage (21 holes, in PBEsol); by 0.03 eV on average and 0.10 at most with a thicker slab (9 holes, in PBEsol); by 0.01 eV on average and 0.08 at most with a finer k-mesh (15 holes, in PBEsol); by 0.03 eV on average and 0.13 at most with a cutoff of 600 eV and exact projectors (9 holes, in r²SCAN). Between our thin slabs of one compound, the distance of the substrate's own lines from each other varies by up to about 0.4 eV (0.7 in SrTiO₃). No shift of a surface species from a free molecule was checked against measurements, and such a one also has the error of the face's vacuum level. The lines are for this coverage, and include the field of the species in the other cells. In three PBEsol tests outside metals, a quarter of the coverage moved a line by 0.14 to 0.37 eV, or 14 to 27% of the species' change to the vacuum level. A line also depends on its structure: bonds 0.02 Å shorter moved one molecule's Hf 4f by 0.22 eV.", "substrate": {"about": "Its own lines are of a hole on one atom near the clean slab's middle, which is only 4 Å under its outermost atoms, moved by their initial-state shifts to the mean of that element's atoms there.", "binding_energy_eV": {"Si 2p3/2": {"r²SCAN": 104.21, "HSE06": 104.23, "PBEsol": 104.29}, "Ge 3d5/2": {"r²SCAN": 33.92, "HSE06": 33.94, "PBEsol": 33.93}}, "standard_deviation_of_those_atoms'_levels_in_r²SCAN_eV": {"Si": 0.13, "Ge": 0.08}, "electronic_permittivity_in_the_slab's_middle_in_r²SCAN": 14.2, "change_of_the_vacuum_level_from_the_clean_face's_in_r²SCAN_eV": -0.6}, "lines": [{"line": "Al 2p3/2", "atom": "Al1", "which_is": "Al in C4H10Al, bonded to 2 C, and to Ge of the surface", "atoms_like_it_with_itself": 1, "bond_lengths_ang": {"C": [1.96, 1.96], "surface Ge": [2.45]}, "height_over_the_clean_face's_outermost_heavy_atom_ang": 1.5, "binding_energy_eV": {"r²SCAN": 77.99, "HSE06": 77.97, "PBEsol": 77.88}, "shifts": [{"from": "free AlEt3's Al bonded to 3 C", "eV": {"r²SCAN": -0.91, "HSE06": -0.91, "PBEsol": -0.99}, "initial-state_part_in_r²SCAN_eV": 1.43, "final-state_part_in_r²SCAN_eV": -2.34}], "in_r²SCAN": {"bader_charge_without_and_with_the_hole_e": [2.08, 1.49], "species'_gain_of_bader_electrons_with_the_hole": 1.02, "correction_for_the_hole's_images_already_included_eV": 2.56}}, {"line": "C 1s", "atom": "C2", "which_is": "C in C2H5, bonded to 2 H and C, and to Si of the surface", "atoms_like_it_with_itself": 1, "bond_lengths_ang": {"H": [1.1, 1.1], "C": [1.53], "surface Si": [1.89]}, "height_over_the_clean_face's_outermost_heavy_atom_ang": 1.4, "binding_energy_eV": {"r²SCAN": 288.82, "HSE06": 288.81, "PBEsol": 288.85}, "shifts": [{"from": "free AlEt3's C bonded to 2 H, C and Al", "eV": {"r²SCAN": -0.54, "HSE06": -0.59, "PBEsol": -0.63}, "initial-state_part_in_r²SCAN_eV": 1.34, "final-state_part_in_r²SCAN_eV": -1.88}], "in_r²SCAN": {"bader_charge_without_and_with_the_hole_e": [-0.64, -1.36], "species'_gain_of_bader_electrons_with_the_hole": 0.27, "correction_for_the_hole's_images_already_included_eV": 2.61}}, {"line": "C 1s", "atom": "C3", "which_is": "C in C4H10Al, bonded to 2 H, C and Al", "atoms_like_it_with_itself": 2, "bond_lengths_ang": {"H": [1.1, 1.1], "C": [1.53], "Al": [1.96]}, "height_over_the_clean_face's_outermost_heavy_atom_ang": 1.9, "binding_energy_eV": {"r²SCAN": 288.53, "HSE06": 288.54, "PBEsol": 288.56}, "shifts": [{"from": "free AlEt3's C bonded to 2 H, C and Al", "eV": {"r²SCAN": -0.83, "HSE06": -0.85, "PBEsol": -0.92}, "initial-state_part_in_r²SCAN_eV": 0.89, "final-state_part_in_r²SCAN_eV": -1.72}], "in_r²SCAN": {"bader_charge_without_and_with_the_hole_e": [-0.7, -1.37], "species'_gain_of_bader_electrons_with_the_hole": 0.22, "correction_for_the_hole's_images_already_included_eV": 2.73}}, {"line": "C 1s", "atom": "C4", "which_is": "C in C2H5, bonded to 3 H and C", "atoms_like_it_with_itself": 1, "bond_lengths_ang": {"H": [1.09, 1.09, 1.09], "C": [1.53]}, "height_over_the_clean_face's_outermost_heavy_atom_ang": 1.5, "binding_energy_eV": {"r²SCAN": 289.37, "HSE06": 289.34, "PBEsol": 289.31}, "shifts": [{"from": "free AlEt3's C bonded to 3 H and C", "eV": {"r²SCAN": -0.98, "HSE06": -1.01, "PBEsol": -1.06}, "initial-state_part_in_r²SCAN_eV": 0.8, "final-state_part_in_r²SCAN_eV": -1.78}], "in_r²SCAN": {"bader_charge_without_and_with_the_hole_e": [-0.01, -1.12], "species'_gain_of_bader_electrons_with_the_hole": 0.18, "correction_for_the_hole's_images_already_included_eV": 2.67}}, {"line": "C 1s", "atom": "C5", "which_is": "C in C4H10Al, bonded to 3 H and C", "atoms_like_it_with_itself": 2, "bond_lengths_ang": {"H": [1.09, 1.09, 1.1], "C": [1.53]}, "height_over_the_clean_face's_outermost_heavy_atom_ang": 1.7, "binding_energy_eV": {"r²SCAN": 289.42, "HSE06": 289.42, "PBEsol": 289.34}, "shifts": [{"from": "free AlEt3's C bonded to 3 H and C", "eV": {"r²SCAN": -0.92, "HSE06": -0.93, "PBEsol": -1.02}, "initial-state_part_in_r²SCAN_eV": 0.82, "final-state_part_in_r²SCAN_eV": -1.74}], "in_r²SCAN": {"bader_charge_without_and_with_the_hole_e": [0.01, -1.1], "species'_gain_of_bader_electrons_with_the_hole": 0.13, "range_of_the_like_atoms'_initial-state_shifts_from_this_one_eV": [0.0, 0.08], "correction_for_the_hole's_images_already_included_eV": 2.73}}, {"line": "Ge 3d5/2", "atom": "Ge6", "which_is": "surface Ge bonded to 3 Si, and to Al of the species", "atoms_like_it_with_itself": 1, "bond_lengths_ang": {"Si": [2.42, 2.44, 2.45], "species Al": [2.45]}, "height_over_the_clean_face's_outermost_heavy_atom_ang": -0.3, "binding_energy_eV": {"r²SCAN": 33.73, "HSE06": 33.79, "PBEsol": 33.76}, "shifts": [{"from": "the substrate's own line", "eV": {"r²SCAN": -0.18, "HSE06": -0.15, "PBEsol": -0.17}, "initial-state_part_in_r²SCAN_eV": -0.25, "final-state_part_in_r²SCAN_eV": 0.07}], "in_r²SCAN": {"bader_charge_without_and_with_the_hole_e": [-0.77, -1.23], "correction_for_the_hole's_images_already_included_eV": 2.38}}, {"line": "Si 2p3/2", "atom": "Si7", "which_is": "surface Si bonded to 3 Ge, and to C of the species", "atoms_like_it_with_itself": 1, "bond_lengths_ang": {"Ge": [2.4, 2.41, 2.44], "species C": [1.89]}, "height_over_the_clean_face's_outermost_heavy_atom_ang": -0.4, "binding_energy_eV": {"r²SCAN": 104.2, "HSE06": 104.23, "PBEsol": 104.28}, "shifts": [{"from": "the substrate's own line", "eV": {"r²SCAN": -0.01, "HSE06": 0.0, "PBEsol": -0.02}, "initial-state_part_in_r²SCAN_eV": -0.16, "final-state_part_in_r²SCAN_eV": 0.15}], "in_r²SCAN": {"bader_charge_without_and_with_the_hole_e": [1.02, -0.02], "correction_for_the_hole's_images_already_included_eV": 2.37}}], "agreement_of_the_functionals": {"shifts_whose_sign_they_agree_on": 6, "shifts_whose_sign_they_disagree_on": 0, "other_shifts_within_0.1_eV_of_zero_in_one_or_more": 1, "their_mean_span": "0.07 eV, or 11% of the shifts' mean size"}, "clean_face's_top_atoms'_binding_energies_in_r²SCAN_eV": ["Ge bonded to Si and 2 Ge, 0.0 Å deep: 33.40", "Si bonded to 3 Ge, 0.9 Å deep: 104.36", "Ge bonded to 2 Si and Ge, 0.0 Å deep: 33.38", "Ge bonded to 3 Si, 0.1 Å deep: 33.32", "Si bonded to Si and 2 Ge, 0.9 Å deep: 104.31", "Si bonded to 2 Si and Ge, 0.9 Å deep: 104.28", "Ge bonded to Si and 3 Ge, 1.5 Å deep: 33.81", "Si bonded to Si and 3 Ge, 1.6 Å deep: 104.17"], "structure": {"about": "In Å, with z along the outward normal. The atoms with lines are numbered, and the rest of the species and the slab's nearest atoms follow.", "cell_ang": [[11.067, 0.0, 0.0], [0.0, 11.067, 0.0], [0.0, 0.0, 23.0]], "atoms": ["Al1 0.00 0.00 0.00", "C2 2.17 -3.76 -0.07", "C3 -1.60 1.05 0.41", "C4 3.22 -4.87 0.05", "C5 -2.94 0.32 0.24", "Ge6 -0.01 -1.66 -1.80", "Si7 1.80 -3.30 -1.87", "H -3.80 0.99 0.36", "H -3.02 -0.14 -0.75", "H -3.06 -0.48 0.97", "H -1.50 1.44 1.44", "H -1.57 1.95 -0.22", "H 4.16 -4.57 -0.41", "H 3.42 -5.12 1.09", "H 2.88 -5.78 -0.45", "H 1.23 -4.06 0.40", "H 2.51 -2.85 0.44", "C 2.10 1.82 0.94", "C 1.70 0.33 0.93", "H 2.33 2.18 -0.07", "H 1.31 2.46 1.32", "H 3.00 2.00 1.54", "H 1.56 -0.01 1.96", "H 2.52 -0.28 0.53", "Ge 3.65 -2.30 -3.03", "Ge 0.84 -5.13 -3.12", "Si -1.79 -2.51 -3.19", "Si 0.94 0.19 -3.11", "Si 3.01 1.00 -2.42", "Si -4.74 -10.72 -3.19", "Ge 4.70 -0.54 -1.56", "Ge -1.80 -7.85 -3.02", "Si -3.91 -8.71 -2.40", "Ge -5.61 -7.21 -1.49", "Ge -0.85 -6.09 -1.50", "Ge -4.70 -5.37 -2.96", "Si 3.80 3.06 -3.17"]}, "run_times": ["the ground state of a slab in VASP, in PBEsol and then r²SCAN, with its answer to a field (94 atoms): 1,009 s on 16 vCPUs (AMD EPYC).", "the ground state of a slab in VASP, in PBEsol and then r²SCAN and then HSE06 (94 atoms): 1,127 s on 16 vCPUs (Intel Xeon).", "a core hole of a slab in VASP, in PBEsol and then r²SCAN, 7 runs (94 atoms): 314 to 551 s each on 16 vCPUs (AMD EPYC, Intel Xeon).", "a core hole of a slab in VASP, in PBEsol and then r²SCAN and then HSE06, 7 runs (94 atoms): 724 to 1,040 s each on 16 vCPUs (AMD EPYC, Intel Xeon)."]}